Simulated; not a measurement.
{"series": "Crystals in Fm-3m with 2 Cu, 1 Sc and 1 X in the primitive cell: Hall coefficients", "what_changes": "the element X, and at times its site or the structure's type", "about": "These values are gathered from the members' own records, and the series may have further members that aren't given here. A pair of members is compared in the methods that have both. The methods disagree on it if two put it in opposite orders, each by more than any stated margin, and it's otherwise too close to tell if one is within that margin. Signs are counted likewise. A percentage is null where the mean size is within the margin. Agreement between methods doesn't show that they're right.", "quantities": [{"quantity": "the mean weak-field Hall coefficient at 295 K, for equal mean free paths, in 1e-10 m³/C", "methods_and_checks": ["Plane-wave PAW DFT, on perfect crystals at zero pressure, some of which may really be disordered, or stable only at another pressure or temperature. The main method is r²SCAN. Every method takes the main one's 0 K lattice. The transport is semiclassical, and the scattering isn't calculated: all states are assumed to have equal paths. The mean is a third of the Hall tensor's trace, and is negative for electrons. Our Hall coefficients missed their lab check, which was fixed beforehand for equal paths. In 15 nonmagnetic compounds at room temperature, two of them silicides and none an aluminide, the main method's differed from the measured ones by a median 59%, with one sign wrong, and 5 of 14 elements' signs were wrong too. For equal times the compounds' differed by 57%, with no sign wrong. With the phonons' own scattering they differed by 39%, with no sign wrong, in the 14 that gave a value. Most of the measurements are of films or were read off figures, and three doubtful ones were left out. Other studies of three of our worst misses, which we looked for only afterwards, differ from those used by up to tenfold and lie nearer to ours, so these figures may overstate our errors up to twofold."], "members": [{"member": "Cu2ScAl (Fm-3m)", "r²SCAN": 2.72, "PBEsol": 2.65, "LAK": 2.86, "HSE06": 2.93}, {"member": "ScCu2Ga (Fm-3m)", "r²SCAN": 2.57, "PBEsol": 2.56, "LAK": 2.72, "HSE06": 2.37, "r²SCAN with spin–orbit coupling": 2.55}, {"member": "ScCu2In (Fm-3m)", "note": "The mean Hall coefficient's sign depends on the scattering: r²SCAN's for equal paths is the opposite of that for equal times, and so may be wrong. In r²SCAN its bands' parts of the mean Hall coefficient for equal paths nearly cancel, so unequal scattering could change even its sign.", "r²SCAN": 1.63, "PBEsol": 1.61, "LAK": 2.15, "HSE06": 0.519, "r²SCAN with spin–orbit coupling": 1.59}], "agreement": {"margin": 0.05, "all methods": {"on_each_member's_sign": {"agree": 3, "disagree": 0}, "on_each_pair's_order": {"agree": 3, "disagree": 0}}, "PBEsol against r²SCAN": {"on_each_member's_sign": {"agree": 3, "disagree": 0}, "on_each_pair's_order": {"agree": 3, "disagree": 0}, "mean_difference": -0.0333, "mean_absolute_difference_as_percent_of_the_mean_size": 1.4, "mean_absolute_difference_in_changes_between_members_as_percent_of_their_mean_size": 5.5}, "LAK against r²SCAN": {"on_each_member's_sign": {"agree": 3, "disagree": 0}, "on_each_pair's_order": {"agree": 3, "disagree": 0}, "mean_difference": 0.27, "mean_absolute_difference_as_percent_of_the_mean_size": 11.7, "mean_absolute_difference_in_changes_between_members_as_percent_of_their_mean_size": 34.9}, "HSE06 against r²SCAN": {"on_each_member's_sign": {"agree": 3, "disagree": 0}, "on_each_pair's_order": {"agree": 3, "disagree": 0}, "mean_difference": -0.367, "mean_absolute_difference_as_percent_of_the_mean_size": 22.0, "mean_absolute_difference_in_changes_between_members_as_percent_of_their_mean_size": 121.2}, "r²SCAN with spin–orbit coupling against r²SCAN": {"on_each_member's_sign": {"agree": 2, "disagree": 0}, "on_each_pair's_order": {"agree": 1, "disagree": 0}, "mean_difference": -0.03, "mean_absolute_difference_as_percent_of_the_mean_size": 1.4, "mean_absolute_difference_in_changes_between_members_as_percent_of_their_mean_size": 2.1}}}, {"quantity": "the mean weak-field Hall coefficient at 295 K, for equal relaxation times, in 1e-10 m³/C", "methods_and_checks": ["Plane-wave PAW DFT, on perfect crystals at zero pressure, some of which may really be disordered, or stable only at another pressure or temperature. The main method is r²SCAN. Every method takes the main one's 0 K lattice. The transport is semiclassical, and the scattering isn't calculated: all states are assumed to have equal times. The mean is a third of the Hall tensor's trace, and is negative for electrons. Our Hall coefficients missed their lab check, which was fixed beforehand for equal paths. In 15 nonmagnetic compounds at room temperature, two of them silicides and none an aluminide, the main method's differed from the measured ones by a median 59%, with one sign wrong, and 5 of 14 elements' signs were wrong too. For equal times the compounds' differed by 57%, with no sign wrong. With the phonons' own scattering they differed by 39%, with no sign wrong, in the 14 that gave a value. Most of the measurements are of films or were read off figures, and three doubtful ones were left out. Other studies of three of our worst misses, which we looked for only afterwards, differ from those used by up to tenfold and lie nearer to ours, so these figures may overstate our errors up to twofold."], "members": [{"member": "Cu2ScAl (Fm-3m)", "r²SCAN": 0.24, "PBEsol": 0.321, "LAK": 0.228, "HSE06": 0.239}, {"member": "ScCu2Ga (Fm-3m)", "r²SCAN": 0.109, "PBEsol": 0.201, "LAK": 0.1, "HSE06": -0.087, "r²SCAN with spin–orbit coupling": 0.103}, {"member": "ScCu2In (Fm-3m)", "note": "The mean Hall coefficient's sign depends on the scattering: r²SCAN's for equal paths is the opposite of that for equal times, and so may be wrong. In r²SCAN its bands' parts of the mean Hall coefficient for equal paths nearly cancel, so unequal scattering could change even its sign.", "r²SCAN": -0.264, "PBEsol": -0.188, "LAK": -0.181, "HSE06": -0.644, "r²SCAN with spin–orbit coupling": -0.278}], "agreement": {"margin": 0.05, "all methods": {"on_each_member's_sign": {"agree": 2, "disagree": 1}, "on_each_pair's_order": {"agree": 3, "disagree": 0}}, "PBEsol against r²SCAN": {"on_each_member's_sign": {"agree": 3, "disagree": 0}, "on_each_pair's_order": {"agree": 3, "disagree": 0}, "mean_difference": 0.083, "mean_absolute_difference_as_percent_of_the_mean_size": 40.6, "mean_absolute_difference_in_changes_between_members_as_percent_of_their_mean_size": 3.2}, "LAK against r²SCAN": {"on_each_member's_sign": {"agree": 3, "disagree": 0}, "on_each_pair's_order": {"agree": 3, "disagree": 0}, "mean_difference": 0.0207, "mean_absolute_difference_as_percent_of_the_mean_size": 17.0, "mean_absolute_difference_in_changes_between_members_as_percent_of_their_mean_size": 18.8}, "HSE06 against r²SCAN": {"on_each_member's_sign": {"agree": 2, "disagree": 1}, "on_each_pair's_order": {"agree": 3, "disagree": 0}, "mean_difference": -0.192, "mean_absolute_difference_as_percent_of_the_mean_size": 94.1, "mean_absolute_difference_in_changes_between_members_as_percent_of_their_mean_size": 75.2}, "r²SCAN with spin–orbit coupling against r²SCAN": {"on_each_member's_sign": {"agree": 2, "disagree": 0}, "on_each_pair's_order": {"agree": 1, "disagree": 0}, "mean_difference": -0.01, "mean_absolute_difference_as_percent_of_the_mean_size": 5.4, "mean_absolute_difference_in_changes_between_members_as_percent_of_their_mean_size": 2.1}}}, {"quantity": "the mean weak-field Hall coefficient at 295 K, for the phonons' own scattering, in 1e-10 m³/C", "methods_and_checks": ["Plane-wave PAW DFT, on perfect crystals at zero pressure, some of which may really be disordered, or stable only at another pressure or temperature. The main method is r²SCAN. The linearised Boltzmann equation was solved at 295 K, at each functional's own 0 K lattice and without spin–orbit coupling, with harmonic phonons and their couplings from density-functional perturbation theory. It leaves out thermal expansion, anharmonicity, defects and all other scattering. The mean is a third of the Hall tensor's trace, and is negative for electrons. Our Hall coefficients missed their lab check, which was fixed beforehand for equal paths. In 15 nonmagnetic compounds at room temperature, two of them silicides and none an aluminide, the main method's differed from the measured ones by a median 59%, with one sign wrong, and 5 of 14 elements' signs were wrong too. For equal times the compounds' differed by 57%, with no sign wrong. With the phonons' own scattering they differed by 39%, with no sign wrong, in the 14 that gave a value. Most of the measurements are of films or were read off figures, and three doubtful ones were left out. Other studies of three of our worst misses, which we looked for only afterwards, differ from those used by up to tenfold and lie nearer to ours, so these figures may overstate our errors up to twofold."], "members": [{"member": "Cu2ScAl (Fm-3m)", "note": "In r²SCAN the program puts the Hall tensor's numerical error at over 5%.", "r²SCAN": 0.274, "PBEsol": 0.447, "RPBE": 0.388}, {"member": "ScCu2Ga (Fm-3m)", "note": "In r²SCAN the program puts the Hall tensor's numerical error at over 5%.", "r²SCAN": 0.227, "PBEsol": 0.421, "RPBE": 0.313}, {"member": "ScCu2In (Fm-3m)", "note": "In r²SCAN, PBEsol and RPBE the program puts the Hall tensor's numerical error at over 5%.", "r²SCAN": 0.176, "PBEsol": 0.416, "RPBE": 0.221}], "agreement": {"margin": 0.05, "all methods": {"on_each_member's_sign": {"agree": 3, "disagree": 0}, "on_each_pair's_order": {"agree": 0, "disagree": 0, "too_close_to_tell": 3}}, "PBEsol against r²SCAN": {"on_each_member's_sign": {"agree": 3, "disagree": 0}, "on_each_pair's_order": {"agree": 0, "disagree": 0, "too_close_to_tell": 3}, "mean_difference": 0.202, "mean_absolute_difference_as_percent_of_the_mean_size": 89.7, "mean_absolute_difference_in_changes_between_members_as_percent_of_their_mean_size": 68.4}, "RPBE against r²SCAN": {"on_each_member's_sign": {"agree": 3, "disagree": 0}, "on_each_pair's_order": {"agree": 2, "disagree": 0, "too_close_to_tell": 1}, "mean_difference": 0.0817, "mean_absolute_difference_as_percent_of_the_mean_size": 36.2, "mean_absolute_difference_in_changes_between_members_as_percent_of_their_mean_size": 70.4}}}, {"quantity": "the transverse magnetoresistance at 295 K, in 10 T and for a path of 10 nm, in %", "methods_and_checks": ["Plane-wave PAW DFT, on perfect crystals at zero pressure, some of which may really be disordered, or stable only at another pressure or temperature. The main method is r²SCAN. Every method takes the main one's 0 K lattice. The transport is semiclassical, and the scattering isn't calculated: all states are assumed to have equal paths. It's a mean over three axes at right angles, and has no lab check."], "members": [{"member": "Cu2ScAl (Fm-3m)", "r²SCAN": 0.68, "PBEsol": 0.7, "LAK": 0.68, "HSE06": 0.7}, {"member": "ScCu2Ga (Fm-3m)", "r²SCAN": 0.75, "PBEsol": 0.75, "LAK": 0.75, "HSE06": 0.88, "r²SCAN with spin–orbit coupling": 0.75}, {"member": "ScCu2In (Fm-3m)", "r²SCAN": 1.0, "PBEsol": 1.0, "LAK": 0.91, "HSE06": 1.3, "r²SCAN with spin–orbit coupling": 1.0}], "agreement": {"margin": 0.01, "all methods": {"on_each_member's_sign": {"agree": 3, "disagree": 0}, "on_each_pair's_order": {"agree": 3, "disagree": 0}}, "PBEsol against r²SCAN": {"on_each_member's_sign": {"agree": 3, "disagree": 0}, "on_each_pair's_order": {"agree": 3, "disagree": 0}, "mean_difference": 0.00667, "mean_absolute_difference_as_percent_of_the_mean_size": 0.8, "mean_absolute_difference_in_changes_between_members_as_percent_of_their_mean_size": 6.2}, "LAK against r²SCAN": {"on_each_member's_sign": {"agree": 3, "disagree": 0}, "on_each_pair's_order": {"agree": 3, "disagree": 0}, "mean_difference": -0.03, "mean_absolute_difference_as_percent_of_the_mean_size": 3.7, "mean_absolute_difference_in_changes_between_members_as_percent_of_their_mean_size": 28.1}, "HSE06 against r²SCAN": {"on_each_member's_sign": {"agree": 3, "disagree": 0}, "on_each_pair's_order": {"agree": 3, "disagree": 0}, "mean_difference": 0.15, "mean_absolute_difference_as_percent_of_the_mean_size": 18.5, "mean_absolute_difference_in_changes_between_members_as_percent_of_their_mean_size": 87.5}, "r²SCAN with spin–orbit coupling against r²SCAN": {"on_each_member's_sign": {"agree": 2, "disagree": 0}, "on_each_pair's_order": {"agree": 1, "disagree": 0}, "mean_difference": 0.0, "mean_absolute_difference_as_percent_of_the_mean_size": 0.0, "mean_absolute_difference_in_changes_between_members_as_percent_of_their_mean_size": 0.0}}}]}